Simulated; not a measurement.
{"formula": "C14H11ClN2OS", "space_group": "P-1", "property": "relaxed structure and formation energy", "method": {"name": "r²SCAN+rVV10", "program": "dft", "known_error": "On molecular and organic crystals with hydrogen in our tests, none with a Hubbard U, it put 14 formation energies 0.1 eV per atom below their measured enthalpies, and made volumes 5% too small, on average. Its competing phases and elements may have used any of our builds. Put on one zero, their energies agreed within 0.13 meV per atom in nine of ten, but about one magnetic run in fifty ended in another state."}, "notes": ["The hull is built from a list of measured and predicted phases of these elements, in the same method. Most of those were relaxed by a learned potential and then loosely by DFT, which in a few left the potential's cell as it was.", "The formation energy leaves out zero-point energy, which matters with so much hydrogen, and in our tests those of compounds rich in N–H bonds lay 0.06 to 0.19 eV per atom below their measured enthalpies.", "The cohesive energy is relative to free atoms, and not to free molecules.", "An organic compound can lie far above the hull and still keep, since its bonds change only over high barriers.", "The groups are judged by their atoms' distances, and leave out bonds to metals.", "A label such as C1 counts that element's sites, in the structure's order.", "The formation energy is relative to graphite, H₂ molecules, O₂ molecules, N₂ molecules, orthorhombic S₈ and Cl₂ molecules.", "Our list of phases has no other structure of this formula, so none was compared.", "In a crystal of molecules, the gap in r²SCAN+rVV10 was typically 35 to 45% narrower than by G₀W₀ in our tests."], "structure": {"cell": {"a": 3.844, "b": 12.253, "c": 14.765, "alpha": 65.58, "beta": 90.42, "gamma": 82.92}, "sites": [["C", "2i", -0.0024, 0.1392, 0.266], ["C", "2i", 0.0093, 0.1189, 0.1796], ["C", "2i", 0.1079, 0.9471, 0.6469], ["C", "2i", 0.0943, 0.9878, 0.8183], ["C", "2i", 0.2021, 0.0531, 0.6458], ["C", "2i", 0.1998, 0.0738, 0.7314], ["C", "2i", 0.2392, 0.304, 0.0582], ["C", "2i", 0.2521, 0.6175, 0.3537], ["C", "2i", 0.345, 0.6845, 0.258], ["C", "2i", 0.3472, 0.4923, 0.3979], ["C", "2i", 0.3641, 0.297, 0.8949], ["C", "2i", 0.3663, 0.4983, 0.749], ["C", "2i", 0.4598, 0.565, 0.6531], ["C", "2i", 0.4667, 0.3733, 0.7942], ["H", "2i", 0.0746, 0.2212, 0.2654], ["H", "2i", 0.1157, 0.931, 0.5801], ["H", "2i", 0.0924, 1.0042, 0.8852], ["H", "2i", 0.1044, 0.6627, 0.3938], ["H", "2i", 0.1414, 0.1629, 0.0347], ["H", "2i", 0.2061, 0.5435, 0.7868], ["H", "2i", 0.2688, 0.7815, 0.2216], ["H", "2i", 0.2732, 0.4396, 0.4726], ["H", "2i", 0.279, 0.1558, 0.7307], ["H", "2i", 0.3768, 0.662, 0.6181], ["H", "2i", 0.4136, 0.4348, 0.9384], ["O", "2i", 0.3116, 0.1915, 0.9184], ["N", "2i", 0.1201, 0.1967, 0.0879], ["N", "2i", 0.3344, 0.3515, 0.9598], ["S", "2i", 0.287, 0.3836, 0.1244], ["Cl", "2i", 0.3219, 0.1629, 0.5353]], "relaxed_in": "r²SCAN+rVV10", "before_relaxation": {"source": "a measured one from the Crystallography Open Database", "space_group": "P-1", "cell": {"a": 3.953, "b": 12.229, "c": 14.875, "alpha": 65.83, "beta": 89.49, "gamma": 83}, "sites": [["C", "2i", 0.0109, 0.1393, 0.2641], ["C", "2i", 0.0119, 0.1196, 0.1788], ["C", "2i", 0.0965, 0.9463, 0.6494], ["C", "2i", 0.0996, 0.9846, 0.8199], ["C", "2i", 0.201, 0.0501, 0.6491], ["C", "2i", 0.2081, 0.0694, 0.7332], ["C", "2i", 0.2417, 0.3043, 0.0576], ["C", "2i", 0.2492, 0.615, 0.3525], ["C", "2i", 0.3433, 0.6818, 0.2579], ["C", "2i", 0.3483, 0.4911, 0.3962], ["C", "2i", 0.3647, 0.2984, 0.8941], ["C", "2i", 0.3669, 0.499, 0.7494], ["C", "2i", 0.4592, 0.5656, 0.654], ["C", "2i", 0.4671, 0.3753, 0.7935], ["H", "2i", 0.0832, 0.2109, 0.2634], ["H", "2i", 0.0981, 0.9334, 0.5905], ["H", "2i", 0.1015, 0.9977, 0.8786], ["H", "2i", 0.1175, 0.6537, 0.3875], ["H", "2i", 0.1195, 0.17, 0.0402], ["H", "2i", 0.2356, 0.538, 0.7842], ["H", "2i", 0.2784, 0.7668, 0.228], ["H", "2i", 0.2831, 0.445, 0.4611], ["H", "2i", 0.2866, 0.1402, 0.7324], ["H", "2i", 0.3899, 0.6503, 0.6233], ["H", "2i", 0.3928, 0.4259, 0.9366], ["O", "2i", 0.3094, 0.1939, 0.9165], ["N", "2i", 0.126, 0.1971, 0.0866], ["N", "2i", 0.3399, 0.3518, 0.9594], ["S", "2i", 0.2844, 0.3842, 0.1225], ["Cl", "2i", 0.3252, 0.1581, 0.539]]}}, "values": {"formation_energy_eV_per_atom": -0.093, "energy_above_hull_meV_per_atom": 236, "cohesive_energy_eV_per_atom": 5.11, "band_gap_eV": 2.49, "gap_is_direct": true, "least_direct_gap_eV": 2.49, "density_g_per_cm3": 1.54, "volume_Å3_per_atom": 10.45, "magnetic_order": "none", "covalent_groups_of_non_metals_per_formula_unit": {"C14H11ClN2OS": 1}, "dimensions_of_bonding": 0, "is_polar": false, "nearest_neighbours_Å": {"H–N": 1.02, "C–H": 1.08, "C–O": 1.24, "C–N": 1.34, "C–C": 1.38, "C–S": 1.67, "C–Cl": 1.74}, "neighbours": {"C1, C3, C4, C6, C8, C9, C10, C12 and C13": "1 H at 1.08 to 1.09 Å and 2 C at 1.38 to 1.40 Å (C–C–C 119 to 121°)", "C2": "2 C at 1.40 Å and 1 N at 1.40 Å", "C5": "2 C at 1.39 Å (121° apart) and 1 Cl at 1.74 Å", "C7": "2 N at 1.34 and 1.39 Å (114° apart) and 1 S at 1.67 Å", "C11": "1 O at 1.24 Å, 1 N at 1.38 Å and 1 C at 1.48 Å", "C14": "3 C (1 at 1.39, 1 at 1.40 and 1 at 1.48 Å)", "H1, H2, H3, H4, H6, H7, H8, H9 and H10": "1 C at 1.08 to 1.09 Å", "H5": "1 N at 1.03 Å, facing 1 O at 1.75 Å (N–H···O 142°)", "H11": "1 N at 1.02 Å, facing 1 S at 2.47 Å (N–H···S 168°)", "O": "1 C at 1.24 Å", "N1 and N2": "1 H at 1.02 to 1.03 Å and 2 C at 1.34 to 1.40 Å (C–N–C 129 to 132°)", "S": "1 C at 1.67 Å", "Cl": "1 C at 1.74 Å"}, "lowest_mixture_of_other_formulas": [{"formula": "C", "share_of_atoms": 0.458}, {"formula": "NH4Cl", "space_group": "P-43m", "share_of_atoms": 0.2, "formation_energy_eV_per_atom": -0.706, "structure_is_from": "the Materials Project"}, {"formula": "(NH4)2S", "space_group": "Fm-3m", "share_of_atoms": 0.138, "formation_energy_eV_per_atom": -0.377, "structure_is_from": "OQMD"}, {"formula": "H2O", "space_group": "R-3", "share_of_atoms": 0.1, "formation_energy_eV_per_atom": -1.067, "structure_is_from": "the Materials Project"}, {"formula": "(NH4)2S5", "space_group": "P2_1/c", "share_of_atoms": 0.062, "formation_energy_eV_per_atom": -0.3, "structure_is_from": "the Materials Project"}, {"formula": "CH4", "space_group": "I-43m", "share_of_atoms": 0.042, "formation_energy_eV_per_atom": -0.258, "structure_is_from": "the Materials Project"}], "energy_above_that_mixture_meV_per_atom": 236}, "measured": ["Measured at 120 K: a = 3.953 Å, b = 12.229 Å, c = 14.875 Å, α = 65.83°, β = 89.49° and γ = 83.00° (Acta Crystallographica E, 2006; COD 2208516). The relaxed volume is 3.6% smaller. In the measured cell, the relaxed fractional coordinates put every atom but H within 0.07 Å of its measured place, and every H within 0.19 Å. A measured place of H is often rough, above all where it was found with X-rays, which hardly see H and put it too near the atom that it is bonded to."], "notes_on_the_results": {"notes": ["DFT reaches this structure both by itself and after a learned potential has taken the relaxation's first steps. No distortion of lower symmetry was looked for, except any that an order of spins or orbitals brings, so the crystal may be unstable against one.", "The strongest bonds, judged by their lengths, form separate C₁₄H₁₁ON₂SCl groups, and the shortest contact between those is H–H at 2.21 Å. Between atoms other than H it is C–S at 3.17 Å.", "No moments survive from a start with parallel spins.", "The band gap is direct, at the zone-boundary point k = (0, 0, 0.5). The valence bands are as high at Γ, to within 0.01 eV. The conduction bands are as low at the zone-boundary point k = (0.5, 0.5, 0.5), to within 0.01 eV. Here k is in the reciprocal axes of the conventional cell."]}, "run_times": {"relaxation_and_ground_state": ["The learned potential PET-MAD, first guess at the structure, which DFT may not use (60 atoms): 39 s on 4 vCPUs (AMD EPYC).", "r²SCAN+rVV10 single point, 2 runs (60 atoms, spin-polarised): 28 s (20 k-points) and 33 s (16 k-points) on 16 vCPUs (Intel Xeon).", "r²SCAN+rVV10 relaxation, 5 runs (60 atoms): from 19 s (20 k-points, 2 steps) to 71 s (16 k-points, 12 steps) on 16 vCPUs (Intel Xeon), summing to 3.5 min.", "r²SCAN+rVV10 single point with band energies, 3 runs (60 atoms, 20 k-points): from 7 s (bands at 15 k-points) to 49 s (bands at 103 k-points) on 16 vCPUs, summing to 93 s.", "Together these used 1.7 vCPU-hours."]}}